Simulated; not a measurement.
{"property": "adsorption energy", "adsorbate": "O3", "adsorbate_name": "ozone", "adsorbate_formula": "O3", "surface": "α-quartz SiO₂(10-10) with 7.6 vicinal silanols per nm²", "series": ["Adsorption of oxidants on α-quartz SiO₂(10-10) with 7.6 vicinal silanols per nm², changing the oxidant", "Adsorption of O3 on hydroxylated SiO₂, changing its form and face"], "definition": "The energy of the slab with one adsorbate, less those of the relaxed clean slab and the free adsorbate, so that a negative one means binding. It has no zero-point, thermal or spin–orbit term.", "method": "Plane-wave PAW DFT, with a dipole correction and Gaussian smearing of 0.01 eV, extrapolated to none. r²SCAN+rVV10 relaxed the slabs at a cutoff of 570 eV with the Γ point. rev-vdW-DF2, RPBE-D3, HSE06-D3 and ωB97M-V are self-consistent single points on those structures, at 510 eV (570 for ωB97M-V). D3 is the dftd3 library's, with zero damping for RPBE and Becke–Johnson damping for HSE06. The free adsorbate is in a box, at Γ. The DFT code's cutoffs are the middle of a smooth edge, and its single points have its search for lower electronic states. The slab's runs have no spin, and that with the adsorbate was tested for a magnetic state.", "slab": "The slab was cut from the bulk crystal, with six planes of Si. Its lowest layers are held at the bulk's places, and their cut bonds are capped with OH. Its top was annealed with the learned potential PET-MAD-S 1.6, and r²SCAN+rVV10 then chose among several forms. Its cell has 30 Si, 70 O and 20 H, and one adsorbate on one side, which is 0.76 per nm².", "search": "The learned potential PET-MAD with D3 proposed poses from 80 starts and 24 further moves. DFT took a few steps in 10 trials, and went on to relax 4. The search was for the whole molecule, and didn't look for its reactions, whose products may lie much lower. Starts were put in contact, so a barrier may lie between the gas and a structure here.", "known_errors": "Against 14 measured energies of small molecules on hydroxylated silica, r²SCAN+rVV10 failed our check. It missed them by 0.51 eV on average (95% of their mean), mostly binding too strongly, and changes between like cases by 0.30 eV (326%). The other methods' errors in the energies were 83% in rev-vdW-DF2, 78% in RPBE-D3, 101% in HSE06-D3 and 93% in ωB97M-V. All but one of those cases set a powder against the best site of a small patch of glass, which has deep hollows and strained Si. They leave out additions across a Si–O bond, by a rule made after the first results. On quartz, the one crystal, r²SCAN+rVV10's error was 5%. In 76 adsorptions of molecules on silicon and, less often, its oxide and nitride, mostly weak ones, the mean differences from our values corrected to CCSD(T) were 8% (0.05 eV) for r²SCAN+rVV10, 10% for rev-vdW-DF2, 12% for ωB97M-V, 15% for RPBE-D3 and 17% for HSE06-D3. In 70 random cases, two searches that were at least as thorough as this one differed by over 0.05 eV in five (by up to 1.2 eV, or about 50%), and in a sixth only one of them found a minimum with the molecule whole. So a lower structure is missed in a few per cent or more. In 25 cases, 1.3 to 2 times the area moved the energy by 0.02 eV on average (1%), and 0.19 at most. In 27 cases on nine crystalline faces, a slab half as thick again moved it by 0.01 eV on average (1%) and 0.08 at most, but on rutile TiO₂(110) the thickness moved it by up to 0.3 eV (12%).", "adsorption_energy_eV": {"r²SCAN+rVV10": -0.31, "rev-vdW-DF2": -0.21, "RPBE-D3": -0.15, "HSE06-D3": -0.16, "ωB97M-V": -0.25}, "agreement": "The 5 functionals agree on the sign. They span 0.16 eV, or 52% of r²SCAN+rVV10's value.", "in_r²SCAN+rVV10": {"geometry": {"about": "A bond here is a distance within 0.4 Å of the sum of two covalent radii, or 0.3 Å with H.", "binding": "No atom of it is within bonding distance of the surface, and it has no ordinary hydrogen bond.", "pair_that_comes_nearest_to_a_bond_ang": {"adsorbate O to surface Si": 3.18}, "height_of_its_lowest_O_over_the_outermost_O_ang": 1.48, "its_most_changed_bonds_free_and_adsorbed_ang": {"O–O": [[1.257, 1.263], [1.257, 1.255]]}, "largest_move_in_the_slab_but_for_H_ang": {"O": 0.05}, "shortest_distance_to_its_periodic_images_ang": 10.14}, "parts_of_the_energy_eV": {"straining_the_slab": 0.01, "straining_the_adsorbate": 0.0, "joining_the_two_in_those_shapes": -0.32}, "rVV10's_term_within_the_whole_eV": -0.15, "bader_charges_e": {"net_on_the_adsorbate's_atoms": -0.03}, "dipole_of_the_free_adsorbate_debye": 0.65, "shift_of_the_vacuum_level_on_adsorption_eV": -0.14, "vibrations": {"about": "Harmonic and unscaled. The slab is fixed. Modes against the surface are rough, and those under 100 cm⁻¹ aren't listed.", "free_per_cm": [1244, 1152, 749], "adsorbed_per_cm": [1232, 1138, 748, 216, 104], "change_of_zero_point_energy_on_adsorption_eV": 0.03}, "other_relaxed_structures": [{"binding": "No atom of it is within bonding distance of the surface. It accepts 1 hydrogen bond.", "energy_from_the_same_zero_eV": -0.31}], "structure": {"about": "In Å, from the slab's nearest atom, with z along the outward normal.", "cell_ang": [[11.121, 0.0, 0.0], [0.937, 11.766, 0.0], [0.0, 0.0, 26.0]], "adsorbate": ["O -1.79 3.97 1.57", "O -1.13 3.04 2.10", "O -0.64 2.17 1.33"], "nearest_atoms_of_the_slab": ["H 0.00 0.00 0.00", "H -0.01 5.41 -0.02", "O 0.44 4.53 -0.02", "H -2.65 0.69 -0.01", "O -3.35 2.26 -0.29", "O -2.97 4.77 -1.14", "O -1.20 2.98 -1.64", "O 1.30 2.41 -1.13", "O -2.23 -0.19 0.00", "Si 0.26 3.63 -1.35", "O 0.92 -0.09 -0.29", "Si -2.78 3.22 -1.50", "H -4.29 2.32 -0.05", "H -1.67 7.00 -0.03", "O -0.73 6.95 -0.29", "Si 1.48 0.86 -1.50"]}}, "orbital_levels_from_the_vacuum_eV": {"about": "A thin slab's edges differ from a thick crystal's, and may be those of either face. An empty level within 1.2 eV of the vacuum is left out.", "r²SCAN+rVV10": {"clean_slab_over_the_whole_zone": {"highest_filled": -8.49, "lowest_empty": -2.05}, "free_adsorbate": {"highest_filled": -8.2, "lowest_empty": -6.0}, "with_the_adsorbate_on_the_mesh": {"highest_filled": -8.11, "lowest_empty": -6.01, "shares_of_those_on_the_adsorbate": [0.75, 0.97]}}, "HSE06": {"clean_slab_over_the_whole_zone": {"highest_filled": -9.4, "lowest_empty": -1.85}, "free_adsorbate": {"highest_filled": -9.38, "lowest_empty": -5.45}, "with_the_adsorbate_on_the_mesh": {"highest_filled": -9.15, "lowest_empty": -5.47, "shares_of_those_on_the_adsorbate": [0.46, 0.97]}}}, "runs_below": "They are those on the slab with its adsorbate, and any that ran out of memory. The references' had like inputs, and are left out with their warnings. The first steps were stopped after six on purpose, which the DFT code can call a failure.", "run_times": ["search for poses with the learned potential PET-MAD-S 1.6.0 and D3 (123 atoms): 1,593 s on 16 vCPUs (AMD EPYC).", "r²SCAN+rVV10 first steps from several poses in the DFT code, 3 runs (123 atoms): 104 to 184 s each on 8 vCPUs (AMD EPYC).", "r²SCAN+rVV10 relaxation, 3 runs (123 atoms): 45 to 106 s each on 8 vCPUs (AMD EPYC).", "r²SCAN+rVV10 forces at displaced structures, for vibrations, in the DFT code (123 atoms): 588 s on 8 vCPUs (Intel Xeon).", "r²SCAN+rVV10 single point, 2 runs (123 atoms): 693 to 753 s each on 8 vCPUs (Intel Xeon).", "rev-vdW-DF2 and RPBE single points (123 atoms): 26 s on 8 vCPUs (AMD EPYC).", "HSE06 single point (123 atoms): 233 s on 8 vCPUs (AMD EPYC).", "ωB97M-V single point (123 atoms): 550 s on 8 vCPUs (AMD EPYC)."]}